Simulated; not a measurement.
{"formula": "Rb5Hg3F12", "space_group": "P-62m", "property": "electric field gradients and quadrupole couplings", "method": {"name": "r²SCAN", "program": "dft", "known_error": "These runs use the DFT code's usual PAW data, as the ground state did."}, "notes": ["The gradients are for atoms at rest. Vzz is the tensor's principal value of largest size. A coupling is the size of eQVzz/h, for the isotope's tabulated quadrupole moment Q (Stone, IAEA, INDC(NDS)-0833, 2021). A site's number counts its element's sites in the structure's order.", "Spin–orbit coupling is left out, which can move the gradients at and beside Hg. In our tests it moved some heavy elements' by next to nothing, and Bi's in Bi₂Se₃ by over half.", "We haven't compared a gradient at Hg with measurement, so the known error doesn't cover it.", "The gradients are those of the magnetic state, whose order, uneven filling of the orbitals or slight distortion can give a site a gradient or an asymmetry that the structure's symmetry forbids. Where it makes a site's atoms differ, the largest is given. An NQR line leaves out the hyperfine field of that order, which would split it.", "The remaining notes are on the crystal's structure and ground state.", "Without a U, r²SCAN can turn an insulating oxide or halide with moments into a metal.", "r²SCAN can give a metal moments that are too large, or that the real one lacks, and can choose the wrong order."], "caution": "The crystal's structure or ground state is in some doubt; see the notes after the results.", "values": {"sites": {"Rb1": {"Vzz_1e21_V_per_m2": -0.07, "asymmetry": 0.0, "isotope": "87Rb", "quadrupole_coupling_size_MHz": 0.221, "highest_NQR_line_MHz": 0.11}, "Rb2": {"Vzz_1e21_V_per_m2": 7.13, "asymmetry": 0.27, "isotope": "87Rb", "quadrupole_coupling_size_MHz": 23.0, "highest_NQR_line_MHz": 11.6}, "Hg": {"Vzz_1e21_V_per_m2": 17.5, "asymmetry": 0.03, "Vzz_axis": "at right angles to c", "isotope": "201Hg", "quadrupole_coupling_size_MHz": 164, "highest_NQR_line_MHz": 81.9}, "F1": {"Vzz_1e21_V_per_m2": 7.97, "asymmetry": 0.48}, "F2": {"Vzz_1e21_V_per_m2": 8.05, "asymmetry": 0.57}, "F3": {"Vzz_1e21_V_per_m2": 13.2, "asymmetry": 0.06}}}, "structure": {"cell": {"a": 10.978, "c": 3.767}, "sites": [["Rb", "2c", "1/3", "2/3", 0], ["Rb", "3f", 0.2785, 0, 0], ["Hg", "3g", 0.6574, 0, 0.5], ["F", "3f", 0.5287, 0, 0], ["F", "3f", 0.788, 0, 0], ["F", "6k", 0.2188, 0.4431, 0.5]], "relaxed_in": "r²SCAN", "starting_structure": "a calculated one from the Alexandria database"}, "ground_state": {"method": "r²SCAN", "program": "dft", "energy_above_hull_meV_per_atom": 3, "magnetic_order": "ferromagnetic", "kind_of_order_is_decided_in_this_method": false}, "notes_on_the_results": {"notes": ["Among the atoms of Hg, Vzz lies along 3 different directions.", "At Rb1, Rb2, F1, F2 and F3, a coarser mesh of k-points may change the gradient by up to a quarter, or by 0.04 × 10²¹ V/m² where it is small.", "The remaining notes are on the crystal's structure and ground state.", "The magnetic order is undecided, since a rougher run with opposed spins, which are slight within the atomic spheres, ended near or below parallel spins and wasn't followed up."]}, "run_times": {"this_property": ["r²SCAN single point with electric field gradients (20 atoms, 612 k-points, spin-polarised): 4.7 min on 4 vCPUs (Intel Xeon).", "r²SCAN single point with electric field gradients on a coarser k-mesh as a check (20 atoms, 325 k-points, spin-polarised): 95 s on 4 vCPUs (Intel Xeon).", "Together these used 25 vCPU-minutes."]}}